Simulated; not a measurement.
{"formula": "Pd2Cu3Zn3", "space_group": "Pmmm", "property": "orbital make-up of the electronic states", "method": {"name": "r²SCAN, with Löwdin's projections of the states", "program": "our DFT code", "known_error": "In our tests on 61 crystals, our DFT code and VASP agreed within 0.05 eV on a centre and 1 point on a share nine times in ten, but another choice of orbitals often changes a share by 10 to 60% of itself, and typically moves a centre by 0.1 eV, or by 0.3 for an early metal's d and 0.7 for a metal's p."}, "notes": ["Our DFT code projects the states on free atoms' orbitals, made orthogonal by Löwdin's method, and our own script averages over energy, so counts and shares are approximate.", "A shell's centre is the mean energy of the middle 80% of its filled states, over all its element's atoms, and its marks are the means around their 10% and 90% points. Its count includes its share of the bonds, so a formally empty shell has one too.", "In our tests against measurement (in arXiv:1505.05245 and arXiv:2007.11150), r²SCAN put the d states of Zn and Cd 1.6 to 3.2 eV too high.", "Energies are from the Fermi level, and states are counted down to −12 eV, or −17 for Zn 3d. A shell may have gaps between its marks, so its centre is a mean and needn't be a level. Weight in a distant band can pull a mark far out, and the centre too.", "Densities of states are of both spins, and are converged to about 5%, except beside narrow peaks and in dips. Those at the Fermi level are averaged over about 0.1 eV, so beside a steep edge they take in its tail."], "caution": "Some of these results are doubtful; see the notes after them.", "values": {"filled_shells": {"Pd 4d": {"electrons_per_atom": 9.5, "centre_eV": -3.59, "lower_mark_eV": -5.6, "upper_mark_eV": -2.0}, "Cu 3d": {"electrons_per_atom": 9.8, "centre_eV": -3.09, "lower_mark_eV": -4.5, "upper_mark_eV": -2.0}, "Zn 3d": {"electrons_per_atom": 10.0, "centre_eV": -7.72, "lower_mark_eV": -8.2, "upper_mark_eV": -7.0}}, "states_at_the_fermi_level_per_eV_per_atom": 0.32, "mean_states_per_eV_per_atom_in_ranges_from_the_fermi_level": {"−1.5 to 0 eV": 0.26, "−0.3 to 0 eV": 0.28, "0 to 0.3 eV": 0.33, "0 to 1.5 eV": 0.29}, "shares_at_the_fermi_level_percent": {"Pd 4d": 18, "Cu 3d": 12, "Zn 3d": 1, "the rest": 69}, "states_at_the_fermi_level_per_eV_per_atom_of_its_element": {"Pd 4d": 0.23, "Cu 3d": 0.1, "Zn 3d": 0.008}}, "structure": {"cell": {"a": 3.76, "b": 3.794, "c": 7.297}, "sites": [["Pd", "2q", 0, 0, 0.2514], ["Cu", "1e", 0, 0.5, 0], ["Cu", "2t", 0.5, 0.5, 0.2455], ["Zn", "1b", 0.5, 0, 0], ["Zn", "1d", 0.5, 0, 0.5], ["Zn", "1g", 0, 0.5, 0.5]], "relaxed_in": "r²SCAN", "starting_structure": "a calculated one from the Alexandria database"}, "ground_state": {"method": "r²SCAN", "program": "our DFT code", "energy_above_hull_meV_per_atom": 32, "magnetic_order": "none"}, "notes_on_the_results": {"notes": ["Within 1.5 eV of the Fermi level the density of states, per eV and atom and averaged over about 0.1 eV, is highest (0.54) at the lower end of that range. Within 1.5 eV of the Fermi level it is lowest (0.19) at −0.75 eV.", "The rest of the states lies in shells that aren't named, such as most elements' outer s, or in no orbital, as between the atoms. At the Fermi level it is so large that the named shells are a poor description. Most metals' empty p shells aren't projected on, so their neighbours' counts and shares take in part of that weight."]}, "run_times": {"this_property": ["Our DFT code, r²SCAN single point with density of states (8 atoms, 450 k-points, 2,754-point k-mesh for the density of states): 23 s on 16 vCPUs (AMD EPYC)."]}}